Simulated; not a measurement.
{"material": "amorphous Zr₃₈Ta₃₆Si₂₆ oxide", "family": "amorphous high-κ oxides", "design": {"base": "Ta", "second": "Si", "second_percent": 26, "third": "Zr", "third_percent": 38, "fourth": null, "fourth_percent": 0, "nitrogen": 0}, "nominal_atomic_percent": {"O": 68.55, "Si": 8.18, "Ta": 11.32, "Zr": 11.95}, "method": "One cell of this glass, which learned potentials quenched from the melt and DFT then relaxed. One cell's values scatter about the glass's. Springs kept the hot anions from pairing. So fast a quench leaves more disorder than a real glass has, and the composition may really crystallise or unmix. VASP then calculated the cells in r²SCAN+rVV10 at one k-point, without spin. A cell counts as relaxed if no force is over 0.15 eV/Å. A learned potential proposes how the ions follow a strain or a field, and directions in which it slides are pinned. That can leave one cell's modulus a fifth too high. The moduli are Voigt's averages, an upper bound. Neighbours are counted within 1.32 times the cation's usual distance to its three nearest anions, and their means are over the cations. The mean bond length averages each kind of bond's median. The formation energy is from the elements' crystals and molecules, whose runs had their own cutoff and k-meshes, with no correction. The electrons' responses are plain r²SCAN's. The spectrum is of independent electrons on a finer mesh, with the empty bands raised by HSE06's shift. Tauc's line is fitted where α is 30,000 to 200,000 per cm, and no gap is given where it ends well below the cells' lowest transitions. The index is at 633 nm, from ε∞ in a finite field, with that spectrum's dispersion.", "check_against_measurements": {"summary": "Against measurements on dense films and bulk glasses of oxides and oxynitrides, this method's mean error, and its root-mean-square error in a change, were: density 1% low and 5% (45 cases); Young's modulus 18% low and 21% (29 cases); index 1% high and 3% (34 cases); dielectric constant κ 3% low and 37% (76 cases); Tauc gap 13% low and 23% (31 cases, and 1 with no value). Over amorphous materials of all sorts, they were 1% high and 2% for 50 bond lengths, and 1% high and 13% for 53 coordination numbers. No formation energy or thermal conductivity was compared.", "properties": {"density": {"bar": "met", "least_change_taken_as_resolved": "12%"}, "Young's modulus": {"bar": "missed, with an error in a change of 21% (23% among films), against a bar of 11% and 64% for predicting no change", "least_change_taken_as_resolved": "26%"}, "refractive index": {"bar": "missed, with an error in a change of 4.1% among films, against a bar of 3.5% and 19% for predicting no change", "least_change_taken_as_resolved": "7%"}, "dielectric constant κ": {"bar": "missed, with an error in a change of 37% (45% among films), against a bar of 15% and 90% for predicting no change", "least_change_taken_as_resolved": "57%"}, "Tauc gap": {"bar": "missed, with an error in a change of 23%, against a bar of 9% and 39% for predicting no change", "least_change_taken_as_resolved": "26%"}, "mean bond length": {"bar": "missed, with an error in a change of 2.7% among films, against a bar of 2% and 22% for predicting no change", "least_change_taken_as_resolved": "4%"}, "mean coordination number": {"bar": "missed, with an error in a change of 13% (15% among films), against a bar of 10% and 69% for predicting no change", "least_change_taken_as_resolved": "17%"}}}, "known_limit": "In the comparison with measurements, five of nine films with much La or Zr had a calculated κ of 1.6 to 1.8 times the measured one, though two of LaLuO₃ had a third too little. So a rise in κ that comes from adding either may not be real.", "atoms_in_the_cell": {"O": 70, "Si": 8, "Ta": 12, "Zr": 12}, "density_g_per_cm3": 5.384, "youngs_modulus_gpa": 85.379, "mean_coordination": 5.438, "mean_bond_length_angstrom": 1.954, "formation_energy_ev_per_atom": -3.197, "static_dielectric_constant": 14.721, "refractive_index": 1.94, "tauc_gap_ev": 5.134, "bulk_modulus_gpa": 68.921, "shear_modulus_gpa": 33.002, "electronic_dielectric_constant": 3.64, "hse06_gap_between_levels_at_gamma_ev": 5.118, "failures": [], "structure_from_the_learned_potential": {"cubic_cell_side_angstrom": 11.301, "positions_angstrom": {"O": [[0.638, 3.973, 6.659], [9.804, 9.263, 6.822], [9.429, 10.819, 8.678], [5.786, 7.469, 2.794], [6.236, 3.655, 5.856], [0.213, 2.844, 4.377], [7.48, 3.06, 10.921], [7.099, 0.205, 1.199], [7.403, 10.177, 5.912], [9.605, 0.653, 11.173], [10.183, 0.934, 2.366], [2.447, 7.204, 7.779], [6.728, 9.199, 8.865], [10.481, 8.208, 4.049], [8.997, 4.428, 8.374], [2.66, 2.448, 4.774], [3.659, 7.298, 1.293], [10.518, 11.142, 5.177], [6.966, 8.407, 0.103], [7.71, 7.694, 4.738], [4.959, 11.258, 8.397], [5.138, 1.35, 10.676], [0.437, 6.505, 2.33], [4.912, 9.802, 10.788], [4.779, 3.204, 3.851], [8.963, 5.31, 5.861], [2.164, 8.063, 3.078], [5.298, 7.251, 9.738], [8.248, 10.462, 3.4], [4.773, 0.663, 5.434], [5.428, 10.119, 2.866], [10.21, 6.062, 11.057], [2.252, 4.5, 3.251], [5.528, 4.588, 10.332], [1.282, 0.132, 0.348], [6.296, 2.265, 8.449], [6.519, 5.174, 8.211], [11.143, 7.069, 7.96], [0.021, 3.521, 0.366], [1.182, 8.871, 0.706], [0.091, 5.446, 4.686], [0.005, 4.631, 9.33], [3.303, 10.091, 1.651], [3.715, 3.913, 1.125], [0.202, 1.265, 8.25], [8.221, 7.22, 7.603], [1.086, 10.653, 2.893], [9.36, 9.346, 1.102], [8.225, 6.744, 2.234], [1.609, 1.909, 2.34], [8.762, 3.592, 3.73], [4.464, 1.568, 1.817], [1.498, 5.793, 11.223], [7.712, 6.07, 10.259], [3.462, 4.395, 6.18], [1.65, 0.166, 6.032], [7.015, 1.564, 4.083], [5.244, 6.78, 6.467], [6.555, 3.651, 2.027], [9.002, 2.125, 9.048], [9.299, 8.245, 9.723], [3.664, 2.012, 7.352], [2.395, 6.3, 5.12], [9.622, 2.685, 6.371], [7.289, 0.286, 9.785], [3.777, 9.297, 6.88], [0.987, 9.509, 8.136], [6.761, 5.473, 4.17], [1.089, 8.276, 5.867], [4.071, 8.459, 4.579]], "Si": [[0.148, 4.946, 10.917], [5.864, 0.899, 9.273], [7.156, 6.887, 3.428], [5.911, 8.704, 10.21], [8.863, 0.65, 9.71], [6.177, 5.912, 9.666], [1.06, 8.011, 7.497], [1.677, 10.283, 1.428]], "Ta": [[1.809, 4.311, 5.152], [8.486, 9.013, 8.25], [8.826, 11.021, 1.652], [4.422, 2.823, 5.877], [3.201, 2.974, 2.652], [0.747, 7.213, 4.18], [1.779, 7.165, 1.214], [3.59, 7.523, 6.256], [7.475, 3.537, 9.183], [4.201, 8.515, 2.765], [10.012, 3.939, 5.058], [6.825, 3.428, 3.84]], "Zr": [[3.592, 11.268, 6.926], [6.385, 11.053, 4.491], [9.112, 9.384, 4.922], [9.716, 6.22, 8.96], [10.751, 3.055, 8.017], [7.117, 5.913, 6.277], [8.658, 7.491, 0.467], [5.083, 11.149, 1.002], [0.763, 0.83, 4.261], [11.233, 10.9, 7.182], [0.121, 1.621, 0.958], [5.466, 3.129, 0.466]]}}, "structure_relaxed_by_dft": {"cubic_cell_side_angstrom": 11.245, "positions_angstrom": {"O": [[0.565, 3.968, 6.612], [9.855, 9.164, 6.791], [9.333, 10.794, 8.577], [5.782, 7.398, 2.783], [6.24, 3.623, 5.867], [0.247, 2.822, 4.341], [7.444, 3.054, 10.914], [7.079, 0.243, 1.23], [7.447, 10.0, 6.146], [9.559, 0.627, 11.138], [10.166, 0.954, 2.387], [2.477, 7.19, 7.754], [6.569, 9.136, 8.809], [10.502, 8.161, 3.983], [8.881, 4.447, 8.292], [2.668, 2.415, 4.776], [3.706, 7.305, 1.206], [10.445, 11.076, 5.149], [6.883, 8.379, 0.102], [7.718, 7.673, 4.651], [4.892, 11.198, 8.41], [5.098, 1.349, 10.659], [0.469, 6.47, 2.256], [4.82, 9.771, 10.772], [4.774, 3.177, 3.894], [8.988, 5.298, 5.814], [2.234, 7.963, 3.015], [5.166, 7.207, 9.716], [8.195, 10.402, 3.473], [4.74, 0.606, 5.495], [5.441, 10.091, 2.911], [10.148, 6.117, 10.928], [2.242, 4.489, 3.261], [5.488, 4.522, 10.241], [1.299, 0.168, 0.327], [6.257, 2.258, 8.416], [6.403, 5.163, 8.139], [11.113, 7.065, 7.868], [11.234, 3.557, 0.339], [1.204, 8.835, 0.651], [0.106, 5.402, 4.622], [11.198, 4.655, 9.229], [3.297, 10.07, 1.691], [3.746, 3.959, 1.186], [0.19, 1.276, 8.266], [8.12, 7.229, 7.462], [1.051, 10.558, 2.855], [9.31, 9.319, 1.129], [8.216, 6.689, 2.148], [1.609, 1.9, 2.325], [8.745, 3.481, 3.72], [4.437, 1.579, 1.834], [1.505, 5.77, 11.076], [7.615, 6.032, 10.162], [3.453, 4.352, 6.199], [1.609, 0.184, 5.993], [6.93, 1.456, 4.165], [5.266, 6.74, 6.368], [6.551, 3.586, 2.067], [8.93, 2.143, 9.042], [9.106, 8.255, 9.55], [3.608, 1.983, 7.374], [2.402, 6.246, 5.103], [9.557, 2.619, 6.348], [7.237, 0.267, 9.76], [3.839, 9.251, 6.864], [1.065, 9.515, 8.065], [6.798, 5.402, 4.129], [1.174, 8.249, 5.795], [4.069, 8.449, 4.562]], "Si": [[0.115, 4.975, 10.808], [5.819, 0.903, 9.255], [7.174, 6.819, 3.367], [5.8, 8.662, 10.173], [8.809, 0.649, 9.677], [6.071, 5.894, 9.595], [1.095, 8.006, 7.429], [1.678, 10.24, 1.391]], "Ta": [[1.802, 4.265, 5.15], [8.267, 9.087, 8.014], [8.788, 10.985, 1.719], [4.411, 2.775, 5.91], [3.204, 2.957, 2.67], [0.811, 7.129, 4.106], [1.827, 7.126, 1.13], [3.604, 7.487, 6.215], [7.391, 3.575, 9.172], [4.222, 8.47, 2.734], [9.987, 3.887, 5.048], [6.815, 3.344, 3.876]], "Zr": [[3.482, 11.185, 6.988], [6.35, 10.891, 4.631], [9.175, 9.274, 4.902], [9.613, 6.292, 8.813], [10.642, 3.047, 8.016], [7.096, 5.837, 6.234], [8.62, 7.505, 0.388], [5.077, 11.104, 1.034], [0.745, 0.808, 4.209], [11.146, 10.865, 7.163], [0.111, 1.646, 0.923], [5.46, 3.121, 0.498]]}}, "run_times": ["melt and quench on the learned potential PET-MAD-S 1.6 (with VASP's single points, to correct its pressure), 6 runs (98 to 102 atoms): 5,065 to 6,998 s each on 4 vCPUs (AMD EPYC, Intel Xeon).", "r²SCAN+rVV10 relaxation in VASP, 6 runs (98 to 102 atoms): 529 to 1,727 s each on 16 vCPUs (AMD EPYC).", "r²SCAN response to a field in VASP, 4 runs (98 to 102 atoms): 1,824 to 3,160 s each on 16 vCPUs (AMD EPYC).", "r²SCAN response to a field in VASP (again, by damped steps, as the Born charges had missed their sum rule) (102 atoms): 3,031 s on 16 vCPUs (AMD EPYC).", "r²SCAN+rVV10 force constants in VASP, 4 runs (98 to 102 atoms): 533 to 814 s each on 16 vCPUs (AMD EPYC).", "r²SCAN+rVV10 elastic constants in VASP, 5 runs (98 to 102 atoms): 1,191 to 1,843 s each on 16 vCPUs (AMD EPYC).", "HSE06 levels in VASP, 4 runs (98 to 102 atoms): 253 to 538 s each on 16 vCPUs (AMD EPYC).", "r²SCAN optical spectrum in VASP, 4 runs (98 to 102 atoms): 941 to 1,057 s each on 16 vCPUs (AMD EPYC).", "r²SCAN+rVV10 elastic constants in VASP, with no result: 1,078 s on 16 vCPUs (AMD EPYC)."]}